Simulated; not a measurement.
{"material": "amorphous Zr₄₃Si₂₉Y₂₈ oxide", "nominal_atomic_percent": {"O": 65.03, "Si": 10.14, "Y": 9.79, "Zr": 15.03}, "how_its_cells_were_made": "The learned potential PET-MAD-S 1.6 cooled 6 melts of about 101 atoms (starting temperature 3900 to 4400 K) at 86 to 98 K/ps, with its pressure corrected to DFT's, to 45% of their starting temperature, and then to 300 K in a few ps. VASP, in r²SCAN+rVV10 without spin, then relaxed each glass's atoms and volume at 0 K. Springs kept the hot anions from pairing. So fast a quench leaves more disorder than a real glass has, and the composition may really crystallise or unmix.", "cell": "Number 5 of 6. One cell's values scatter about the glass's.", "atoms_in_the_cell": {"O": 67, "Si": 11, "Y": 10, "Zr": 15}, "structure": {"method": "A learned potential's quench, last relaxed in r²SCAN+rVV10 by our DFT code.", "cubic_cell_side_angstrom": 11.029, "positions_angstrom": {"O": [[0.84, 8.5, 8.26], [8.69, 10.9, 10.5], [1.78, 5.26, 2.45], [9.23, 1.89, 8.88], [5.56, 10.5, 7.4], [3.57, 6.44, 1.14], [0.55, 11.02, 8.99], [3.07, 9.58, 7.88], [10.97, 1.04, 0.43], [10.75, 3.91, 8.06], [7.29, 2.47, 5.02], [9.99, 6.54, 6.63], [2.95, 4.69, 10.36], [8.74, 8.69, 5.98], [6.71, 0.91, 9.37], [8.46, 4.18, 3.54], [1.17, 6.28, 10.95], [6.59, 8.14, 7.32], [9.85, 6.64, 2.0], [6.3, 8.1, 10.02], [6.04, 8.1, 2.21], [1.93, 2.29, 1.75], [10.16, 9.36, 0.61], [8.01, 6.73, 4.49], [4.0, 7.25, 7.1], [4.15, 1.14, 8.72], [5.0, 0.94, 5.06], [5.69, 5.63, 10.33], [10.72, 3.82, 2.33], [10.99, 5.55, 4.35], [3.68, 9.49, 2.63], [4.21, 4.43, 7.82], [4.26, 9.83, 10.04], [2.32, 0.67, 4.46], [9.96, 4.49, 10.95], [8.28, 4.55, 6.35], [7.55, 3.72, 0.32], [0.61, 8.74, 5.45], [3.07, 9.34, 5.41], [9.93, 10.83, 4.53], [5.88, 8.83, 4.69], [5.94, 5.98, 5.74], [6.13, 10.25, 1.13], [0.94, 8.1, 2.94], [8.78, 8.98, 2.96], [2.3, 2.34, 7.37], [6.6, 5.44, 2.21], [6.01, 2.13, 7.18], [3.49, 7.37, 9.75], [0.96, 10.95, 2.45], [9.01, 0.32, 2.02], [1.94, 8.73, 0.34], [8.04, 6.64, 0.16], [2.49, 0.29, 0.15], [0.51, 0.68, 6.5], [10.02, 3.07, 5.36], [4.78, 2.8, 10.62], [3.99, 6.17, 3.84], [7.7, 5.99, 8.67], [1.54, 3.45, 4.33], [4.77, 1.05, 2.32], [1.52, 2.6, 9.8], [8.41, 10.67, 7.77], [7.36, 10.85, 4.1], [1.9, 5.87, 6.39], [4.13, 4.1, 2.2], [4.71, 3.47, 5.17]], "Si": [[5.78, 2.3, 5.56], [0.68, 4.48, 3.41], [5.63, 0.91, 8.16], [2.77, 6.25, 10.64], [9.82, 10.96, 0.65], [8.81, 10.52, 3.44], [6.95, 6.58, 9.99], [8.32, 0.58, 9.08], [3.39, 5.51, 2.51], [1.41, 0.86, 1.2], [8.49, 3.6, 5.03]], "Y": [[0.93, 3.95, 0.4], [7.8, 8.69, 0.96], [3.1, 0.34, 6.47], [10.46, 9.85, 7.03], [0.26, 1.49, 4.44], [3.5, 2.32, 3.5], [8.82, 4.05, 9.26], [4.38, 8.5, 0.73], [10.05, 7.59, 4.25], [4.76, 0.7, 0.13]], "Zr": [[7.84, 6.59, 6.56], [7.05, 9.7, 6.04], [8.78, 4.91, 1.67], [0.32, 7.76, 1.13], [0.01, 4.96, 6.37], [3.38, 3.12, 9.03], [2.02, 9.78, 9.65], [2.07, 8.0, 6.74], [6.18, 6.76, 3.76], [4.07, 5.38, 6.16], [5.54, 10.32, 3.1], [2.02, 9.64, 3.75], [0.47, 1.9, 8.22], [4.87, 8.55, 8.4], [5.7, 4.26, 0.7]]}}, "density": {"method": "The volume that VASP's r²SCAN+rVV10 gave after the learned potential's quench.", "known_error": "It was 4% from the measured density (root mean square) in 45 oxide glasses and dense films.", "g_per_cm3": 4.5}, "thermal_conductivity": {"method": "Calculated by the harmonic theory of Allen and Feldman, in r²SCAN+rVV10 without spin, by our plane-wave PAW DFT code. That relaxed the cell's atoms again at its volume, to 0.003 eV/Å, and found its force constants by perturbation theory, at 500 eV and Γ. They were interpolated to 4×4×4 wavevectors, with the long-ranged forces of the Born charges. A mode's diffusivity sums its couplings to the others by the heat flux, and we gave that sum's delta function a Gaussian's standard deviation of 1.2 meV, which is four spacings of the lower half of the modes. The modes have Bose–Einstein statistics, and the structure is frozen at every temperature. Anharmonicity, the long free paths of sound waves, any electrons' heat and a film's interfaces are left out.", "known_error": "It usually reads low, and it failed its check on films. For about 55 bulk oxide glasses at room temperature, it gave a median 0.8 of the measured value, and 0.65 to 1.1 for eight in ten. About a quarter of those were measured as diffusivities, which we multiplied by our own heat capacities. For 19 oxide and nitride films the median was 0.8 too, but that range was 0.5 to 1.6, and it predicted the changes between one laboratory's films no better than assuming none. In–Zn and In–Ga–Zn oxides read 0.45 to 0.75, and no oxide of Hf or Zr could be checked. Other temperatures are nearly unchecked, and the cold values can be much lower still, as Si₃N₄'s was at 100 K.", "at_300_k_w_per_m_k": 0.871, "along_x_y_and_z_at_300_k_w_per_m_k": [0.894, 0.838, 0.882], "by_temperature_w_per_m_k": {"100 K": 0.433, "150 K": 0.605, "200 K": 0.726, "250 K": 0.811, "300 K": 0.871, "400 K": 0.948, "500 K": 0.991, "600 K": 1.02}}, "dielectric_response": {"method": "Perturbation theory in r²SCAN+rVV10 by our DFT code, on a shifted 2×2×2 mesh, with the ions' part from the harmonic modes at Γ. One soft mode can dominate that part in a cell.", "known_error": "These weren't themselves checked against measurements. In 356 oxide cells both constants were a median 2% above those of a method in VASP, whose static constant erred by about 25% against measured oxides. That one was 1.6 to 1.8 times too high for five of nine films with much La or Zr, and only 0.4 to 0.6 of the four highest measured constants, those of Nb₂O₅, SrTa₂O₆, LaLuO₃ and a bismuth borate.", "electronic_dielectric_constant": 3.68, "static_dielectric_constant": 15.1, "mean_born_charges_e": {"O": -2.22, "Si": 3.37, "Y": 3.78, "Zr": 4.92}}, "run_times": ["r²SCAN+rVV10 relaxation, perturbation theory with a field and Allen–Feldman sums in our DFT code (103 atoms): 657 s on 16 vCPUs (AMD EPYC)."]}